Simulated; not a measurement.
{"formula": "SrNiF4", "space_group": "Cmcm", "property": "refractive index and optical absorption", "method": {"name": "r²SCAN+U by independent particles, moved to HSE06's gap, without excitons, local fields, phonons or spin–orbit coupling", "program": "dft", "known_error": "We have no test on magnets, and in our tests on 54 other crystals with direct gaps over 1.2 eV, it missed the refractive index measured below the gap by 3% on average."}, "notes": ["In a magnet one shift for all transitions is crude, and those within an ion's own shell, which colour many such crystals, are missing.", "The onsets share the error of HSE06's gap. In our tests on 44 magnetic insulators of 3d metals, HSE06 missed the measured gap, mostly an edge of absorption, by 0.7 eV on average, and was usually too wide.", "The remaining notes are on the crystal's structure and ground state.", "In our tests on five chlorides and bromides, the gap in r²SCAN with a U was up to 1.5 eV too narrow. We have tested no fluoride, whose gap may be several eV too narrow.", "r²SCAN+U can choose the wrong magnetic order, or give one to a crystal that really has none."], "values": {"refractive_index_at_long_wavelengths": 1.51, "electronic_permittivity": 2.28, "refractive_index_at_589_nm": 1.52, "refractive_index_at_589_nm_by_polarisation": {"along a": 1.53, "along b": 1.51, "along c": 1.52}, "birefringence_at_long_wavelengths": 0.02, "birefringence_at_589_nm": 0.021, "abbe_number": 73, "onset_of_direct_absorption_at_1_per_μm_eV": 6.48, "onset_above_band_gap_eV": 0.12, "onset_of_direct_absorption_at_10_per_μm_eV": 6.97, "direct_absorption_at_589_nm_per_μm": 0, "efficiency_of_an_ideal_solar_cell_0.5_μm_thick_by_direct_absorption_percent": 0.0}, "structure": {"cell": {"a": 4.079, "b": 14.612, "c": 5.508}, "sites": [["Sr", "4c", 0, 0.3381, 0.25], ["Ni", "4c", 0, 0.094, 0.25], ["F", "4a", 0, 0, 0], ["F", "4c", 0, 0.6021, 0.25], ["F", "8f", 0, 0.19, 0.5039]], "relaxed_in": "r²SCAN+U (U = 2.4 eV on Ni)", "starting_structure": "a calculated one from the Alexandria database"}, "ground_state": {"method": "r²SCAN+U", "program": "dft", "energy_above_hull_meV_per_atom": 54, "magnetic_order": "antiferromagnetic"}, "notes_on_the_results": {"notes": ["Every transition is moved up by 1.10 eV, which makes the least direct gap 6.40 eV, as in HSE06. The band gap in HSE06 is 6.36 eV, and without phonons nothing is absorbed between the two.", "The transition across r²SCAN+U's least direct gap is forbidden or nearly so: its Kane energy 2|p|²/m is under 0.01 eV. The first transition at that point whose mean Kane energy is 1 eV or more lies 1.89 eV higher.", "Some polarisation reaches 1 per μm at 6.47 eV, and at 6.63 eV all of them do, a spread of 0.16 eV. By axis, it is first reached at 6.47 eV along a, 6.63 eV along b and 6.51 eV along c.", "Up to 13 eV, the mean ε₂, smoothed by 0.1 eV, has a peak of 1.9 at 7.1 eV.", "The remaining notes are on the crystal's structure and ground state.", "Another structure of this formula, one from the Materials Project in space group Cmc2_1, lies 40 meV per atom below the crystal."]}, "run_times": {"this_property": ["HSE06 single point with band energies (24 atoms, 18 k-points, bands at 6 k-points, spin-polarised): 57 s on 16 vCPUs (AMD EPYC).", "r²SCAN+U single point with independent-particle optics (24 atoms, 120 k-points, 60-point k-mesh for the optics, 223 bands, k·p interpolation between the k-points, spin-polarised): 63 s on 16 vCPUs (AMD EPYC).", "r²SCAN+U single point with independent-particle optics (24 atoms, 120 k-points, 1 k-point for the optics, 85 empty bands, spin-polarised): 48 s on 16 vCPUs (Intel Xeon).", "Together these used 45 vCPU-minutes."]}}